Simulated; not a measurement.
{"formula": "K2TeCl5", "space_group": "Cmcm", "property": "relaxed structure and formation energy", "method": {"name": "r²SCAN+rVV10", "program": "dft"}, "notes": ["A learned potential took the relaxation's first steps, and DFT finished it. No distortion of lower symmetry was looked for, except any that an order of spins or orbitals brings, so the crystal may be unstable against one.", "The values with spin–orbit coupling rest on a further run, with no atom moved. All the others leave it out.", "The hull is built from a list of measured and predicted phases of these elements, in the same method. Most of those were relaxed by a learned potential and then loosely by DFT, which in a few left the potential's cell as it was.", "The states at the Fermi level are averaged over about 0.1 eV.", "A label such as Cl1 counts that element's sites, in the structure's order.", "The formation energy is relative to bcc K, trigonal Te and Cl₂ molecules.", "Our list of phases has no other structure of this formula, so none was compared."], "caution": "Some of these results are doubtful; see the notes after them.", "values": {"formation_energy_eV_per_atom": -1.452, "energy_above_hull_meV_per_atom": 119, "cohesive_energy_eV_per_atom": 2.82, "band_gap_eV": 0.0, "states_at_fermi_level_per_eV_per_atom": 0.08, "unenhanced_sommerfeld_coefficient_mJ_per_K2_per_mol_of_atoms": 0.18, "density_g_per_cm3": 2.22, "volume_Å3_per_atom": 35.85, "magnetic_order": "none", "formation_energy_with_spin_orbit_eV_per_atom": -1.451, "band_gap_with_spin_orbit_eV": 0.0, "states_at_fermi_level_with_spin_orbit_per_eV_per_atom": 0.08, "dimensions_of_bonding": 3, "is_polar": false, "nearest_neighbours_Å": {"Te–Cl": 2.5, "K–Cl": 3.05}, "neighbours": {"K": "6 Cl at 3.05 to 3.19 Å", "Te": "6 Cl (2 at 2.50, 2 at 2.65 and 2 at 3.00 Å)", "Cl1": "2 Te at 3.00 Å and 2 K at 3.11 Å", "Cl2": "1 Te at 2.50 Å and 2 K at 3.11 and 3.12 Å", "Cl3": "1 Te at 2.65 Å and 3 K (2 at 3.05 and 1 at 3.19 Å)"}, "lowest_mixture_of_other_formulas": [{"formula": "K2TeCl6", "space_group": "P2_1/c", "share_of_atoms": 0.844, "formation_energy_eV_per_atom": -1.523, "structure_is_by_analogy": true}, {"formula": "KCl", "space_group": "Fm-3m", "share_of_atoms": 0.125, "formation_energy_eV_per_atom": -2.288, "structure_is_from": "the Materials Project"}, {"formula": "Te", "share_of_atoms": 0.031}], "energy_above_that_mixture_meV_per_atom": 119}, "structure": {"cell": {"a": 5.992, "b": 14.268, "c": 13.418}, "sites": [["K", "8f", 0, 0.1628, 0.0808], ["Te", "4c", 0, 0.8229, 0.25], ["Cl", "4c", 0, 0.3116, 0.25], ["Cl", "8f", 0, 0.0525, 0.6194], ["Cl", "8f", 0, 0.3028, 0.6043]], "relaxed_in": "r²SCAN+rVV10", "before_relaxation": {"source": "a calculated one from the Alexandria database", "space_group": "Cmcm", "cell": {"a": 6.057, "b": 14.716, "c": 13.79}, "sites": [["K", "8f", 0, 0.1606, 0.0803], ["Te", "4c", 0, 0.8238, 0.25], ["Cl", "4c", 0, 0.3074, 0.25], ["Cl", "8f", 0, 0.0541, 0.6212], ["Cl", "8f", 0, 0.2981, 0.6081]]}}, "notes_on_the_results": {"notes": ["Through its 6 Cl, Te shares corners with 2 Te (Te–Cl–Te 174°). That count leaves out K.", "No moments survive from a start with parallel spins. The first, coarse run had moments, which died in the relaxation.", "In our runs, under 1% of the halogen-rich crystals that began from a measured structure were metals without moments. So the real crystal may distort, split its valences or take moments, and have a gap, though HSE06 seldom opened one in such a metal's own structure."], "on_the_method": {"known_error": "On compounds with a large volume per atom in our tests, it missed measured formation enthalpies by 0.06 eV per atom and volumes by 1.7% on average. Its competing phases and elements may have used any of our builds. Put on one zero, their energies agreed within 0.13 meV per atom in nine of ten, but about one magnetic run in fifty ended in another state."}}, "run_times": {"relaxation_and_ground_state": ["The learned potential PET-MAD, first guess at the structure, which DFT may not use (16 atoms): 9 s on 4 vCPUs (AMD EPYC).", "r²SCAN+rVV10 single point, 2 runs (16 atoms): 19 s (40 k-points, light settings) and 25 s (16 k-points, spin-polarised) on 4 vCPUs (Intel Xeon).", "r²SCAN+rVV10 single point (16 atoms, 40 k-points, spin-polarised, light settings): 15 s on 16 vCPUs (Intel Xeon).", "r²SCAN+rVV10 relaxation, 3 runs (16 atoms): from 15 s (180 k-points, 2 steps) to 58 s (80 k-points, spin-polarised, 8 steps) on 16 vCPUs (Intel Xeon), summing to 1.9 min.", "r²SCAN+rVV10 single point with band energies (16 atoms, 80 k-points, bands at 78 k-points): 24 s on 16 vCPUs (Intel Xeon).", "r²SCAN+rVV10 single point with density of states (16 atoms, 40 k-points, 320-point k-mesh for the density of states): 30 s on 16 vCPUs (Intel Xeon).", "r²SCAN+rVV10+SOC single point with density of states (16 atoms, 40 k-points, 320-point k-mesh for the density of states): 45 s on 16 vCPUs (Intel Xeon).", "Together these used 64 vCPU-minutes."]}}